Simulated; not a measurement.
{"guest": "Ti", "face": "NiSi₂(111)", "about": "Ti in place of Ni, from the face inwards. That bears on whether it gathers at the face of a growing film of NiSi2, or is buried in it. The face was cut from the crystal with a = 5.44 Å, with Si outermost.", "method": "Plane-wave PAW DFT in VASP 6.6.1, with its usual datasets at 450 eV. rev-vdW-DF2 made the structures, from the proposals of the learned potential PET-MAD. RPBE, BEEF-vdW and r²SCAN+rVV10 are single points on those, with all lengths scaled to each one's own lattice. The face is an ideal one, in a small cell with no other defect, and energies are electronic unless they say otherwise. The slab is Ni16Si32, 10.9 Å thick with its lowest 16 atoms held, in a cell of 0.51 nm² by 24.5 Å. Its k-mesh is 3×3 for structures and 5×5 for energies, which are extrapolated from a Gaussian smearing of 0.2 eV, and have a dipole correction. The slab's runs have no spin, and each state was tested for a magnet from one start in rev-vdW-DF2. Against rev-vdW-DF2's, lengths are +0.8% in RPBE, +0.3% in BEEF-vdW, -1.0% in r²SCAN+rVV10. The guest is counted from solid Ti, and the atom that it replaces from ferromagnetic solid Ni, which needn't be in equilibrium with this compound.", "search": "One Ni atom was replaced in each of 2 of its planes. At each site, PET-MAD relaxed 32 starts up to 1.5 Å off the site, and DFT the lowest one or two that stayed within 2.4 Å of it and left the other atoms on theirs. Any structure in which whole planes of the film had slid was set aside, even if lower, since these values are for the unfaulted film. The guest may be lower between the atoms, on top of the face, or where a neighbour has filled the site, none of which is sought here, and nor is any barrier.", "known_errors": ["Our check against measurements, mostly quoted ones, had only lone atoms in pure metals, with no halogen and only two on a lattice site. It added the interstitials' zero-point energies. For the deepest H's energy against the enthalpy of solution in the bulk, in 14 cases (H), rev-vdW-DF2 was off by a mean 0.11 eV (24% of their mean size), and by 21% in the changes between them, which met our mark. The first figure is 42% in RPBE, 52% in BEEF-vdW and 23% in r²SCAN+rVV10. For the face's state against the deepest, beside the enthalpy of segregation, in 15 cases (C, S, Si and H), rev-vdW-DF2 was off by a mean 0.29 eV (23% of their mean size), and by 56% in the changes between them, which missed our mark. The first figure is 25% in RPBE, 25% in BEEF-vdW and 30% in r²SCAN+rVV10. Those on a lattice site were off by 0.70 eV (50%) and 0.75 eV (79%), against measurements that we had marked beforehand as weak.", "In random samples, the differences between a case's states and tops moved by a mean 0.01 eV (1% of their mean size) and at most 0.10 eV, in 174 cases, with two more k-points each way in rev-vdW-DF2. Lone atoms' formation energies then moved by a mean 0.01 eV (1% of their mean size) and at most 0.14 eV, in 171 cases. The Bader charges' grid wasn't tested.", "Our DFT code, a second code with its own datasets, differed on the energies between states and tops by a mean 0.02 eV (1% of their mean size) and at most 0.14 eV, in 122 cases, and in r²SCAN+rVV10 by a mean 0.02 eV (1% of their mean size) and at most 0.15 eV, in 122 cases. It didn't repeat the formation energies.", "On lattice sites, a larger slab moved those differences in rev-vdW-DF2 by a mean 0.11 eV (13% of their mean size) and at most 0.53 eV, in 18 cases, and the formation energies by a mean 0.09 eV (5% of their mean size) and at most 0.59 eV, in 20 cases.", "Between the atoms, a larger slab moved those differences in rev-vdW-DF2 by a mean 0.08 eV (4% of their mean size) and at most 0.37 eV, in 9 cases, and the formation energies by a mean 0.05 eV (4% of their mean size) and at most 0.20 eV, in 9 cases.", "With three times the starts, on the same potential, 1 of 119 states and 1 of 15 tops were new or over 0.05 eV lower."], "sites": [{"site_under_the_outermost_atoms_Å": 0.7, "the_guest_lies": "in the site", "formation_energy_eV": {"rev-vdW-DF2": 1.03, "RPBE": 1.09, "BEEF-vdW": 0.99, "r²SCAN+rVV10": 1.24, "range": "0.25 eV, 23% of their mean size", "signs": "agree"}, "energy_over_that_at_3.8_Å_eV": {"rev-vdW-DF2": -0.76, "RPBE": -0.7, "BEEF-vdW": -0.67, "r²SCAN+rVV10": -1.04, "range": "0.37 eV, 47% of their mean size", "signs": "agree"}, "in_rev-vdW-DF2": {"move_off_the_site_Å": 0.47, "height_over_the_clean_face's_outermost_atoms_Å": -0.25, "nearest_neighbours_Å": {"Si": [2.53, 2.53, 2.53, 2.57, 2.57, 2.57, 2.64]}, "bader_charge_e": 1.09, "largest_move_of_a_film_atom_Å": 0.46, "it_and_its_neighbours_Å": "Ti 0.00 0.00 -0.25; Si 2.30 -0.96 0.20; Si -1.98 -1.51 0.20; Si -0.32 2.47 0.20; Si 2.08 0.90 -1.46; Si -0.27 -2.25 -1.46; Si -1.82 1.36 -1.46; Si 0.00 0.00 -2.89"}}, {"site_under_the_outermost_atoms_Å": 3.8, "the_guest_lies": "in the site", "formation_energy_eV": {"rev-vdW-DF2": 1.79, "RPBE": 1.79, "BEEF-vdW": 1.66, "r²SCAN+rVV10": 2.28, "range": "0.62 eV, 33% of their mean size", "signs": "agree"}, "in_rev-vdW-DF2": {"move_off_the_site_Å": 0.24, "height_over_the_clean_face's_outermost_atoms_Å": -3.57, "nearest_neighbours_Å": {"Si": [2.46, 2.49, 2.5, 2.5, 2.5, 2.51, 2.51, 2.54]}, "bader_charge_e": 0.99, "largest_move_of_a_film_atom_Å": 0.58, "it_and_its_neighbours_Å": "Ti 0.00 0.00 -3.57; Si 2.17 -1.06 -3.09; Si -0.36 2.32 -2.72; Si -1.98 -1.32 -2.81; Si 2.04 0.96 -4.65; Si -0.46 0.22 -1.12; Si -1.87 1.26 -4.66; Si -0.27 -2.29 -4.57; Si -0.04 -0.01 -6.11"}}], "doubts": ["Some of these results are doubtful; see the notes after them."], "notes_on_the_results": {"doubts": ["The state at 3.8 Å has a whole plane of the film shifted sideways by 0.4 Å, so its energy may depend on the slab's size."]}, "run_times": ["rev-vdW-DF2 single points on a crystal at several volumes in VASP, 3 runs (1 to 3 atoms): 356 to 539 s each on 16 vCPUs (AMD EPYC).", "RPBE single points on a crystal at several volumes in VASP, 3 runs (1 to 3 atoms): 41 to 63 s each on 16 vCPUs (AMD EPYC).", "BEEF-vdW single points on a crystal at several volumes in VASP, 3 runs (1 to 3 atoms): 380 to 542 s each on 16 vCPUs (AMD EPYC).", "r²SCAN+rVV10 single points on a crystal at several volumes in VASP, 3 runs (1 to 3 atoms): 106 to 172 s each on 16 vCPUs (AMD EPYC).", "a search with the learned potential PET-MAD, 3 runs (48 atoms): 31 to 97 s each on 16 vCPUs (AMD EPYC).", "rev-vdW-DF2 relaxation of a slab in VASP, with the learned potential PET-MAD choosing the steps, 6 runs (48 atoms): 297 to 656 s each on 16 vCPUs (AMD EPYC, Intel Xeon).", "rev-vdW-DF2 single point on a slab in VASP, with Bader's charges by critic2, 3 runs (48 atoms): 298 to 316 s each on 16 vCPUs (AMD EPYC, Intel Xeon).", "RPBE, BEEF-vdW and r²SCAN+rVV10 single points on a slab in VASP, 3 runs (48 atoms): 1,440 to 1,959 s each on 16 vCPUs (AMD EPYC).", "rev-vdW-DF2 test for spin in VASP, 3 runs (48 atoms): 600 to 947 s each on 16 vCPUs (AMD EPYC)."]}